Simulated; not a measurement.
{"formula": "ZrIrBi", "space_group": "F-43m", "property": "quasiparticle band gap", "method": {"name": "G₀W₀ from r²SCAN with the DFT code's correction for the incomplete basis, without phonons or spin–orbit coupling, but for the values that name the coupling", "program": "The DFT code, with the basis correction from", "known_error": "In our tests on 13 compounds of Ru, Pd, Os, Ir or Pt, G₀W₀ from r²SCAN with the basis correction and the self-energy's diagonal alone missed 8 measured band gaps by 0.1 eV on average (by 13% in the median) and by 0.3 at worst, and was too wide in 5 and too narrow in 3. It lay from 0.12 eV below to 0.54 eV above the 5 measured optical gaps, which excitons can lower, and differed from them by 10% in the median. Spin–orbit coupling was included in those tests. In our tests on nine simple compounds of Tl, Pb or Bi, with an extrapolated basis, G₀W₀ from r²SCAN was 0.3 eV too wide on average with spin–orbit coupling."}, "notes": ["For the gap with spin–orbit coupling, each band edge is moved as the coupling moves it in r²SCAN."], "structure": {"cell": {"a": 6.443}, "sites": [["Zr", "4a", 0, 0, 0], ["Ir", "4c", 0.25, 0.25, 0.25], ["Bi", "4b", 0.5, 0.5, 0.5]], "relaxed_in": "r²SCAN", "starting_structure": "a calculated one, made by putting other elements into a structure from the Materials Project or the Crystallography Open Database and relaxing it with the learned potential PET-OMat"}, "values": {"band_gap_eV": 0.67, "gap_type": "direct", "valence_top_at": "Γ", "conduction_bottom_at": "Γ", "least_direct_gap_eV": 0.67, "numerical_error_eV": 0.25, "quasiparticle_weight_at_valence_top": 0.76, "quasiparticle_weight_at_conduction_bottom": 0.79, "gap_between_the_same_states_in_r²SCAN_eV": 0.55, "gap_between_the_same_states_with_bare_exchange_eV": 4.5, "band_gap_with_spin_orbit_eV": 0.54, "least_direct_gap_with_spin_orbit_eV": 0.54}, "ground_state": {"method": "r²SCAN", "program": "dft", "energy_above_hull_meV_per_atom": 0, "band_gap_eV": 0.55, "band_gap_with_spin_orbit_eV": 0.42, "magnetic_order": "none"}, "notes_on_the_results": {"notes": ["On 216 k-points, with the screening and the empty bands cut off at 100 eV, G₀W₀'s gap is an unconverged 0.79 eV between the final edge states. Extrapolating the mesh, from 64 and 216 points, changes that by +0.03 eV. The DFT code's own correction for the incomplete basis, taken from two further runs on that finer mesh, one without it and one with it and with the program's own choice of bands and screening cutoff, changes it by −0.14 eV. The numerical error is about ±0.25 eV, mostly from the basis. The basis's share of that error isn't measured for this crystal, but is taken as 40% of the correction, and at least 0.25 eV.", "The compact d levels of Ir converge very slowly with the basis in GW, so where they form a band edge, the gap rests on the DFT code's correction for that basis, and may be off by a few tenths of an eV. Its accuracy isn't established for Ir, where the error may be larger.", "With the coupling, r²SCAN's least direct gap is 0.42 eV. Its bands are taken not to be inverted, since the states on the gap's two sides don't exchange their weights on the elements.", "As is usual, this G₀W₀ takes only the self-energy's diagonal, and linearises the quasiparticle equation. The weights Z are from the runs without the basis correction.", "The DFT code gives the quasiparticle levels and their correction for the basis, and our own scripts extrapolate them in k-points and interpolate them onto a denser mesh of k-points."]}, "run_times": {"this_property": ["G₀W₀@r²SCAN quasiparticle energies with their ground state, 2 runs (3 atoms, 174 bands, 100 eV screening cutoff): 8 s (4×4×4 k-mesh) and 18 s (6×6×6 k-mesh) on 4 vCPUs (Intel Xeon).", "r²SCAN single point with band energies, 2 runs (3 atoms): 7 s (7×7×7 k-mesh, bands at 13 k-points) and 7 s (6×6×6 k-mesh, bands at 7 k-points) on 4 vCPUs (Intel Xeon).", "G₀W₀@r²SCAN quasiparticle energies without the basis correction, with their ground state (3 atoms, 6×6×6 k-mesh, 174 bands, 100 eV screening cutoff): 80 s on 4 vCPUs (Intel Xeon).", "G₀W₀@r²SCAN quasiparticle energies with the basis correction, with their ground state (3 atoms, 6×6×6 k-mesh, 123 bands, 100 eV screening cutoff): 91 s on 4 vCPUs (Intel Xeon).", "r²SCAN+SOC single point with band energies, 2 runs (3 atoms, 6×6×6 k-mesh): 8 s (with a search for the band edges over many further k-points) and 11 s (bands at 7 k-points) on 4 vCPUs (Intel Xeon).", "Together these used 15 vCPU-minutes."]}}